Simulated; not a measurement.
{"formula": "Rb2AgTaTe4", "space_group": "Fddd", "property": "relaxed structure and formation energy", "method": {"name": "r²SCAN+rVV10", "program": "dft"}, "notes": ["A learned potential took the relaxation's first steps, and DFT finished it. No distortion of lower symmetry was looked for, except any that an order of spins or orbitals brings, so the crystal may be unstable against one.", "The values with spin–orbit coupling rest on a further run, with no atom moved. All the others leave it out.", "The hull is built from a list of measured and predicted phases of these elements, in the same method. Most of those were relaxed by a learned potential and then loosely by DFT, which in a few left the potential's cell as it was.", "In our tests the cohesive energies of 22 transition metals missed by 0.4 eV per atom on average, and a compound carries its elements' errors in proportion.", "The formation energy is relative to bcc Rb, fcc Ag, bcc Ta and trigonal Te.", "r²SCAN+rVV10 puts Cu's and Ag's filled d levels too high, so such a compound's gap is typically 0.6 to 1.1 eV too narrow, and can close."], "values": {"formation_energy_eV_per_atom": -0.747, "energy_above_hull_meV_per_atom": 0, "cohesive_energy_eV_per_atom": 3.65, "band_gap_eV": 1.68, "gap_is_direct": false, "least_direct_gap_eV": 1.71, "density_g_per_cm3": 5.37, "volume_Å3_per_atom": 37.49, "magnetic_order": "none", "formation_energy_with_spin_orbit_eV_per_atom": -0.745, "band_gap_with_spin_orbit_eV": 1.61, "least_direct_gap_with_spin_orbit_eV": 1.65, "dimensions_of_bonding": 3, "is_polar": false, "nearest_neighbours_Å": {"Ta–Te": 2.62, "Ag–Te": 2.79, "Rb–Te": 3.71}, "neighbours": {"Rb": "8 Te at 3.71 to 3.94 Å", "Ag": "4 Te at 2.79 Å and 2 Ta at 3.19 Å [AgTe₄ tetrahedron, angles 103 to 113°]", "Ta": "4 Te at 2.62 Å and 2 Ag at 3.19 Å [TaTe₄ tetrahedron]", "Te": "1 Ta at 2.62 Å, 1 Ag at 2.79 Å (Ta–Te–Ag 72°) and 4 Rb at 3.71 to 3.94 Å"}, "lowest_mixture_of_other_formulas": [{"formula": "RbTaTe3", "space_group": "C222_1", "share_of_atoms": 0.417, "formation_energy_eV_per_atom": -0.701, "structure_is_from": "our own calculations"}, {"formula": "Rb3TaTe4", "space_group": "Pnma", "share_of_atoms": 0.333, "formation_energy_eV_per_atom": -0.977, "structure_is_by_analogy": true}, {"formula": "RbAg3Te2", "space_group": "C2/m", "share_of_atoms": 0.25, "formation_energy_eV_per_atom": -0.451, "structure_is_from": "the Materials Project"}], "energy_above_that_mixture_meV_per_atom": -17}, "structure": {"origin_choice": 2, "cell": {"a": 6.375, "b": 14.558, "c": 25.852}, "sites": [["Rb", "16g", 0.125, 0.125, 0.4425], ["Ag", "8a", 0.125, 0.125, 0.125], ["Ta", "8b", 0.125, 0.125, 0.625], ["Te", "32h", 0.1031, 0.2691, 0.9349]], "relaxed_in": "r²SCAN+rVV10", "before_relaxation": {"source": "a guess, made by putting other elements into a structure that a learned potential had relaxed, and scaling its cell", "space_group": "Fddd", "origin_choice": 2, "cell": {"a": 6.45, "b": 15.061, "c": 26.225}, "sites": [["Rb", "16g", 0.125, 0.125, 0.4422], ["Ag", "8a", 0.125, 0.125, 0.125], ["Ta", "8b", 0.125, 0.125, 0.625], ["Te", "32h", 0.1034, 0.271, 0.9342]]}}, "notes_on_the_results": {"notes": ["Through its 4 Te, Ag shares edges with 2 Ta. Through its 4 Te, Ta shares edges with 2 Ag. That count leaves out Rb.", "Another structure of this formula, one from Alexandria in space group Fddd too but with its atoms arranged differently, lies 21 meV per atom above the crystal.", "The relaxed crystal is itself among the listed phases, one from our own calculations.", "No moments survive from a start with parallel spins.", "The band gap is indirect, from a point near k = (0.5, 0, 0) to the zone-boundary point k = (0, 0, 1). The least direct gap lies at a point near k = (0.47, 0, 0). Here k is in the reciprocal axes of the conventional cell."], "on_the_method": {"known_error": "On compounds with a large volume per atom in our tests, it missed measured formation enthalpies by 0.06 eV per atom and volumes by 1.7% on average. Its competing phases and elements may have used any of our builds. Put on one zero, their energies agreed within 0.13 meV per atom in nine of ten, but about one magnetic run in fifty ended in another state."}}, "run_times": {"relaxation_and_ground_state": ["The learned potential PET-MAD, first guess at the structure, which DFT may not use (16 atoms): 14 s on 4 vCPUs (Intel Xeon).", "r²SCAN+rVV10 single point, 2 runs (16 atoms): 18 s (12 k-points) and 37 s (20 k-points, spin-polarised) on 4 vCPUs (Intel Xeon).", "r²SCAN+rVV10 relaxation, 2 runs (16 atoms): 12 s (81 k-points, 2 steps) and 17 s (20 k-points, 8 steps) on 16 vCPUs (Intel Xeon).", "r²SCAN+rVV10 single point with band energies, 3 runs (16 atoms, 20 k-points): from 9 s (bands at 15 k-points) to 20 s (bands at 41 k-points) on 16 vCPUs (Intel Xeon), summing to 46 s.", "r²SCAN+rVV10+SOC single point with band energies (16 atoms, 12 k-points, bands at 9 k-points): 11 s on 16 vCPUs (AMD EPYC).", "Together these used 28 vCPU-minutes."]}}